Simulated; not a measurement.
{"material": "P6₃/mmc ZrNi₃(0001) on Fm-3m YB₁₂(111)", "family": "joints between two conductors", "design": {"substrate": "YB12", "film": "ZrNi3", "fit": 1}, "method": "One abrupt interface between two stoichiometric slabs in vacuum, at 0 K, with the film strained to the substrate. Indices are on the axes of each space group's standard setting. Each crystal was relaxed beforehand in r²SCAN+rVV10 in VASP. The learned potential PET-MAD ranked its faces and endings, and with D3 chose the arrangement, and but for magnetic metals and some other magnets set the film's thinning and inner displacements and each slab's far face, which DFT holds as they are. r²SCAN+rVV10 in our DFT code (PAW, 480 eV, dipole correction) relaxed up to 6 Å on each side of the interface, and the same atoms of each slab alone, for up to three pairs of endings. The values are those of the pair with the highest work of separation less the cost of its two cuts, which is the potential's less what the bare slabs gain in DFT.", "check_against_measurements": {"summary": "The works were compared with published values for 30 pairs. The 6 pairs of solid elements, whose values rest on estimated surface energies, were 0.27 J/m² off (root mean square), but the 24 of a metal on a carbide, nitride or boride, mostly measured as liquid drops and then raised by 28% (the median by which the solid metals' calculated surface energies exceed their liquids' measured surface tensions), were 1.3 J/m² too high on average, and their differences hardly beat predicting none (1.15 against 1.26 J/m²). The work functions of 41 faces, nearly all of elements, were 0.31 eV off, and 0.11 eV too low on average. Works between other compounds, and the distance, are unchecked. About a fifth of the library was added after this comparison: most of its magnets, ordered alloys and semimetals, every crystal of over 24 atoms, and those with Pr, Nd or a noble gas.", "properties": {"work of separation": {"bar": "missed, with an error in a change of 1.18 J/m², against a bar of 0.45 and 1.44 for predicting no change", "least_change_taken_as_resolved": "1.45 J/m²"}, "contact potential": {"bar": "missed, with an error in a change of 0.41 eV, against a bar of 0.30 and 0.82 for predicting no change", "least_change_taken_as_resolved": "0.45 eV"}}}, "warnings": ["Nothing tests how far the two crystals would react in time, or whether this interface could be grown. Other faces, endings or oxygen contents can give very different values."], "substrate": {"formula": "YB12", "space_group": "Fm-3m", "lattice_lengths_A": [7.488, 7.488, 7.488], "face": "(111)", "cells_in_the_ending": 1, "outer_planes_before_relaxing": "B₆, B₃ at 1.5 Å, Y at 2.2 Å, B₃ at 2.9 Å", "on_the_relaxed_bare_face": "each element's outermost atom lies at a depth of 0.0 Å for B and 2.4 Å for Y", "bare_work_function_eV": 6.17}, "film": {"formula": "ZrNi3", "space_group": "P6_3/mmc", "lattice_lengths_A": [5.248, 5.248, 4.263], "face": "(0001)", "cells_in_the_ending": 1, "outer_planes_before_relaxing": "ZrNi₃, ZrNi₃ at 2.1 Å", "on_the_relaxed_bare_face": "each element's outermost atom lies at a depth of 0.0 Å for Zr and 0.0 Å for Ni", "note": "The lattice lengths are the unstrained crystal's, and the bare levels the strained film's.", "bare_work_function_eV": 4.71}, "fit": "1 cell of ZrNi₃(0001) on 1 of YB₁₂(111), with [2-1-10] along [10-1], in 24.3 Å² and 63 atoms; the film is strained by +0.9% and +0.9% in the plane and −0.7% along its normal", "values": {"work_of_separation_J_per_m2": 5.66, "shortest_distance_across_A": 2.09, "contact_potential_eV": -1.46}, "standard_errors": {}, "definitions": {"work_of_separation_J_per_m2": "The energy to part the interface into two relaxed slabs, with the film still strained.", "shortest_distance_across_A": "The shortest distance between an atom of the substrate and one of the film.", "contact_potential_eV": "The film's work function less the substrate's, on the bare faces that join."}, "search": ["the learned potential PET-MAD, with D3's dispersion, relaxed 32 placings of 2 pairs of endings, and has a work of separation of 5.73 J/m² for this one", "YB₁₂ ends, before relaxing and in one cell of its face, in B₆, B₃ at 1.5 Å, Y at 2.2 Å, B₃ at 2.9 Å", "ZrNi₃ ends, before relaxing and in one cell of its face, in ZrNi₃, ZrNi₃ at 2.1 Å"], "other_endings": ["in the same DFT with YB₁₂ ending in B₃, Y at 0.7 Å, B₃ at 1.4 Å, B₆ at 2.9 Å, which ranks 0.51 J/m² behind: contact potential −0.02 eV and work of separation 5.16 J/m², with a bare work function of 4.73 eV for YB₁₂ and Ni–B nearest across (its joined cell's furthest atom, of Zr, moved 0.23 Å)"], "bonding": "shortest distance across 2.09 Å (Ni–B, the film's atom first); contacts within 1.17 times their covalent radii and 0.7 Å of both atoms' shortest: Ni–B 24.7 per nm² at 2.09–2.10 Å, Zr–B 24.7 per nm² at 2.45–2.46 Å", "structure": {"cell_A": [[5.295, 0.0, 0.0], [-2.647, 4.585, 0.0], [0.0, 0.0, 38.4]], "symbols": "B B B Y B B B B B B B B B B B B Y B B B B B B B B B B B B Y B B B B B B B B B Zr Ni Ni Ni Zr Ni Ni Ni Zr Ni Ni Ni Zr Ni Ni Ni Zr Ni Ni Ni Zr Ni Ni Ni", "substrate_atoms": 39, "positions_from_the_learned_potential_A": [[1.85, 2.0, 7.39], [2.65, 0.61, 7.38], [3.45, 1.99, 7.38], [5.29, 0.0, 7.9], [0.87, 2.57, 8.6], [-0.0, 4.06, 8.59], [-0.87, 2.56, 8.6], [3.5, 3.06, 10.05], [1.79, 3.06, 10.05], [4.4, 1.5, 10.05], [3.54, 0.02, 10.05], [0.89, 1.51, 10.05], [1.75, 0.02, 10.05], [-0.89, 3.57, 11.5], [-0.0, 2.03, 11.5], [0.89, 3.57, 11.5], [2.65, 1.53, 12.19], [-1.75, 4.07, 12.89], [0.0, 1.03, 12.89], [1.75, 4.07, 12.89], [3.51, -0.0, 14.35], [1.79, -0.0, 14.35], [1.75, 3.04, 14.35], [0.89, 1.55, 14.35], [-1.75, 3.04, 14.35], [-0.89, 1.55, 14.35], [4.4, 0.51, 15.8], [2.65, 3.56, 15.79], [0.89, 0.52, 15.8], [0.0, 3.05, 16.53], [3.54, 1.0, 17.19], [2.66, 2.56, 17.18], [1.75, 1.02, 17.19], [0.86, 1.49, 18.66], [4.42, 1.49, 18.65], [-0.91, 4.58, 18.64], [3.52, 3.07, 18.64], [0.91, 4.57, 18.64], [1.78, 3.06, 18.64], [2.65, 4.56, 31.02], [0.01, 4.58, 31.0], [1.34, 2.26, 31.0], [3.96, 2.25, 31.0], [0.01, 3.03, 28.93], [2.65, 2.93, 28.95], [3.89, 0.78, 28.95], [1.41, 0.78, 28.95], [2.65, 4.56, 26.84], [2.65, 0.09, 26.83], [1.43, 2.2, 26.83], [3.87, 2.2, 26.83], [0.0, 3.03, 24.73], [2.65, 2.91, 24.73], [3.88, 0.79, 24.73], [1.43, 0.79, 24.73], [2.65, 4.55, 22.64], [2.65, 0.08, 22.61], [1.42, 2.21, 22.61], [3.89, 2.21, 22.61], [0.0, 3.04, 20.37], [2.65, 2.92, 20.54], [3.89, 0.79, 20.55], [1.41, 0.79, 20.55]], "relaxed_positions_A": [[1.85, 2.0, 7.39], [2.65, 0.61, 7.38], [3.45, 1.99, 7.38], [5.29, 0.0, 7.9], [0.87, 2.57, 8.6], [-0.0, 4.06, 8.59], [-0.87, 2.56, 8.6], [3.5, 3.06, 10.05], [1.79, 3.06, 10.05], [4.4, 1.5, 10.05], [3.54, 0.02, 10.05], [0.89, 1.51, 10.05], [1.75, 0.02, 10.05], [-0.89, 3.57, 11.5], [-0.0, 2.03, 11.5], [0.89, 3.57, 11.5], [2.65, 1.53, 12.19], [-1.75, 4.07, 12.89], [0.0, 1.03, 12.89], [1.75, 4.07, 12.89], [3.51, 0.0, 14.35], [1.79, 0.0, 14.35], [1.75, 3.04, 14.35], [0.89, 1.55, 14.35], [-1.75, 3.04, 14.35], [-0.89, 1.55, 14.35], [4.4, 0.51, 15.8], [2.66, 3.55, 15.81], [0.89, 0.52, 15.81], [0.0, 3.05, 16.56], [3.53, 1.01, 17.19], [2.66, 2.55, 17.18], [1.76, 1.02, 17.19], [0.87, 1.49, 18.68], [4.43, 1.5, 18.68], [-0.88, 4.58, 18.67], [3.53, 3.06, 18.67], [0.91, 4.57, 18.68], [1.79, 3.06, 18.67], [2.66, 4.56, 31.05], [0.01, 4.58, 31.03], [1.35, 2.26, 31.03], [3.97, 2.26, 31.03], [0.01, 3.03, 28.96], [2.66, 2.94, 28.98], [3.9, 0.79, 28.98], [1.42, 0.79, 28.98], [2.66, 4.56, 26.87], [2.66, 0.09, 26.86], [1.44, 2.21, 26.86], [3.88, 2.21, 26.86], [0.02, 3.03, 24.76], [2.66, 2.92, 24.75], [3.89, 0.79, 24.76], [1.44, 0.8, 24.75], [2.67, 4.56, 22.68], [2.67, 0.08, 22.63], [1.43, 2.22, 22.63], [3.9, 2.21, 22.63], [0.01, 3.04, 20.38], [2.66, 2.93, 20.57], [3.91, 0.79, 20.58], [1.43, 0.8, 20.58]], "largest_force_eV_per_A": 0.047}, "run_times": ["structure search with the learned potential PET-MAD and D3 (63 atoms): 148 s on 16 vCPUs (Intel Xeon).", "r²SCAN+rVV10 relaxation of a slab in our DFT code, 5 runs (24 to 63 atoms): 38 to 142 s each on 16 vCPUs (AMD EPYC, Intel Xeon).", "r²SCAN+rVV10 single point of a slab in our DFT code, 5 runs (24 to 63 atoms): 32 to 267 s each on 16 vCPUs (Intel Xeon)."]}